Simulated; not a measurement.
{"formula": "CsPbPO4", "space_group": "Pnma", "property": "electronic permittivity and Born charges", "method": {"name": "HSE06 perturbation theory, with the ions held, on the structure from r²SCAN", "program": "dft", "known_error": "In our tests of HSE06 on 19 crystals without moments, the electronic permittivity was typically 2% from the measured one, and at worst 35% too low."}, "notes": ["The indices and the reflectance, at normal incidence, hold well below the gap and above the vibrations, and the polarisability is by Clausius and Mossotti's relation. A single permittivity is a mean over directions, and the single index and the reflectance follow from the mean electronic permittivity. The principal indices are listed lowest first, and the birefringence is their spread.", "Tensors have x along a and y in the plane of a and b, and a Born tensor is that of the atom at its site's listed position, with a row for each direction of the field. An element's sites are numbered in the structure's order.", "The structure's stability wasn't tested in HSE06.", "The values leave out spin–orbit coupling.", "The remaining notes are on the crystal's structure and ground state.", "The gap in r²SCAN is typically 20 to 30% too narrow, by our tests.", "With spin–orbit coupling a gap in r²SCAN is usually too narrow, so it needn't be nearer the real one than the gap without."], "structure": {"cell": {"a": 9.956, "b": 5.672, "c": 9.092}, "sites": [["Cs", "4c", 0.0235, 0.25, 0.1492], ["Pb", "4c", 0.1582, 0.25, 0.593], ["P", "4c", 0.3336, 0.25, 0.9129], ["O", "4c", 0.3981, 0.25, 0.7599], ["O", "4c", 0.4432, 0.25, 0.0351], ["O", "8d", 0.2448, 0.0267, 0.9336]], "relaxed_in": "r²SCAN", "starting_structure": "a calculated one from the Materials Project"}, "values": {"electronic_permittivity": 3.06, "refractive_index": 1.75, "principal_refractive_indices": [1.722, 1.752, 1.77], "birefringence": 0.048, "reflectance_below_the_gap": 0.074, "electronic_polarisability_Å3_per_formula_unit": 12.5, "electronic_permittivity_tensor": [[3.07, 0, 0], [0, 3.13, 0], [0, 0, 2.97]], "born_charges_e": [{"site": "Cs", "mean": 1.41, "tensor": [[1.42, 0, -0.11], [0, 1.4, 0], [-0.08, 0, 1.42]]}, {"site": "Pb", "mean": 2.98, "tensor": [[3.26, 0, 0.31], [0, 2.99, 0], [0.17, 0, 2.68]]}, {"site": "P", "mean": 3.18, "tensor": [[2.78, 0, 0.58], [0, 3.89, 0], [-0.75, 0, 2.86]]}, {"site": "O1", "mean": -1.82, "tensor": [[-1.89, 0, -0.34], [0, -1.3, 0], [-0.04, 0, -2.26]]}, {"site": "O2", "mean": -1.92, "tensor": [[-2.47, 0, -0.35], [0, -1.58, 0], [0.07, 0, -1.7]]}, {"site": "O3", "mean": -1.92, "tensor": [[-1.55, -0.22, -0.25], [-0.31, -2.7, 0.78], [0, 0.68, -1.5]]}]}, "ground_state": {"method": "r²SCAN", "program": "dft", "energy_above_hull_meV_per_atom": 0, "magnetic_order": "none"}, "run_times": {"this_property": ["HSE06 single point (28 atoms, 8 k-points): 22 s on 16 vCPUs (AMD EPYC).", "HSE06 DFPT permittivity and Born charges with their ground state (28 atoms, 8 k-points, further k-points of its own for the field's response): 70 s on 32 vCPUs (AMD EPYC).", "Together these used 43 vCPU-minutes."]}}